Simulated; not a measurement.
{"formula": "WSeS", "space_group": "P-3m1", "property": "Seebeck coefficient against doping and temperature", "of": {"carriers": "holes"}, "method": {"name": "Boltzmann equation at a constant relaxation time, on HSE06's bands with spin–orbit coupling, as our own script fitted them to its levels and r²SCAN's", "program": "Our DFT code and BoltzTraP2 26.3.1", "known_error": "In our tests on 16 doped crystals with gaps under 1 eV in r²SCAN, it missed 66 measured coefficients by 20 μV/K in the median, and nine in ten by under 70. Our checks add no k-points between the lines that a note describes, so a value can occasionally be off by several times what they show, above all where many bands cross near an edge, as in a supercell."}, "notes": ["Each mass is that of one parabolic band with as many holes and the same conductivity or Seebeck coefficient.", "While one sign of carrier conducts, the coefficient depends on how the relaxation time changes with energy, and not on its length. The second set of values has scattering in proportion to the density of states, which in doped crystals missed measurements by more, nearly always falling short, and sometimes had the wrong sign.", "Doping only moves the Fermi level in the static crystal's bands, which is crude at 10²¹ per cm³. Phonon drag and polarons are left out, and whether the crystal can be so doped or so heated isn't calculated."], "caution": "Some of these results are doubtful; see the notes after them.", "structure": {"cell": {"a": 3.234, "c": 12.83}, "sites": [["W", "2d", "1/3", "2/3", 0.2402], ["Se", "2d", "1/3", "2/3", 0.6274], ["S", "2d", "1/3", "2/3", 0.879]], "relaxed_in": "r²SCAN+rVV10", "starting_structure": "a calculated one from the Materials Project"}, "values": {"net_doping_per_cm3": [1e+18, 1e+19, 1e+20, 1e+21], "seebeck_coefficient_microvolt_per_K": {"300 K": [450, 256, 94, 35], "600 K": [539, 342, 159, 63], "900 K": [593, 398, 210, 88]}, "seebeck_coefficient_with_scattering_by_density_of_states_microvolt_per_K": {"300 K": [401, 209, 60, 17], "600 K": [492, 296, 122, 20], "900 K": [544, 348, 163, 30]}, "seebeck_coefficient_by_axis_microvolt_per_K": {"a": {"300 K": [454, 261, 101, 36], "600 K": [549, 352, 168, 63], "900 K": [604, 409, 219, 86]}, "c": {"300 K": [434, 239, 56, null], "600 K": [490, 292, 91, 72], "900 K": [516, 323, 123, 154]}}, "conductivity_over_relaxation_time_1e18_per_ohm_m_s": {"300 K": [0.039, 0.39, 3.6, 31], "600 K": [0.036, 0.36, 3.4, 31], "900 K": [0.034, 0.34, 3.3, 30]}, "conductivity_over_relaxation_time_by_axis_1e18_per_ohm_m_s": {"a": {"300 K": [0.046, 0.46, 4.5, 47], "600 K": [0.045, 0.45, 4.5, 46], "900 K": [0.045, 0.45, 4.5, 45]}, "c": {"300 K": [0.024, 0.24, 1.8, null], "600 K": [0.018, 0.17, 1.3, 1.2], "900 K": [0.013, 0.12, 0.95, 2.0]}}, "undoped_seebeck_coefficient_microvolt_per_K": {"600 K": -231, "900 K": -163}, "undoped_seebeck_coefficient_with_scattering_by_density_of_states_microvolt_per_K": {"600 K": 593, "900 K": 445}, "undoped_seebeck_coefficient_by_axis_microvolt_per_K": {"a": {"600 K": -116, "900 K": -81}, "c": {"600 K": -597, "900 K": -490}}, "undoped_conductivity_over_relaxation_time_1e18_per_ohm_m_s": {"600 K": 2e-05, "900 K": 0.0026}, "undoped_conductivity_over_relaxation_time_by_axis_1e18_per_ohm_m_s": {"a": {"600 K": 2.3e-05, "900 K": 0.0031}, "c": {"600 K": 1.4e-05, "900 K": 0.0016}}, "undoped_carriers_of_each_sign_per_cm3": {"600 K": 240000000000000.0, "900 K": 3.4e+16}, "fermi_level_below_the_valence_band_top_eV": {"300 K": [-0.07, -0.01, 0.1, 0.44], "600 K": [-0.2, -0.07, 0.08, 0.44], "900 K": [-0.35, -0.16, 0.04, 0.42]}, "conductivity_mass_in_electron_masses": {"300 K": [0.72, 0.72, 0.78, 0.9], "600 K": [0.78, 0.78, 0.82, 0.91], "900 K": [0.83, 0.83, 0.86, 0.93]}, "seebeck_mass_in_electron_masses": {"300 K": [0.71, 0.71, 0.72, 1.2], "600 K": [0.71, 0.71, 0.71, 1.1], "900 K": [0.74, 0.74, 0.75, 1.0]}, "highest_power_factor_over_relaxation_time_1e10_W_per_m_K2_s": {"300 K": 4.1, "600 K": 12, "900 K": 23}, "doping_at_that_power_factor_per_cm3": {"300 K": 9e+20, "600 K": 1e+21, "900 K": 1e+21}, "seebeck_coefficient_at_that_power_factor_microvolt_per_K": {"300 K": 38, "600 K": 63, "900 K": 88}, "with_a_coefficient_of_at_least_100_microvolt_per_K": {"highest_power_factor_over_relaxation_time_1e10_W_per_m_K2_s": {"300 K": 3.5, "600 K": 8.7, "900 K": 22}, "doping_at_that_power_factor_per_cm3": {"300 K": 5e+19, "600 K": 1e+20, "900 K": 7e+20}, "seebeck_coefficient_at_that_power_factor_microvolt_per_K": {"300 K": 138, "600 K": 145, "900 K": 101}}, "gap_of_these_bands_eV": 1.33}, "ground_state": {"method": "r²SCAN+rVV10", "program": "our DFT code", "energy_above_hull_meV_per_atom": 11, "magnetic_order": "none"}, "notes_on_the_results": {"notes": ["The bands are r²SCAN's, corrected by a fit to HSE06's own levels at 44 k-points. Near the edges the fit misses a point that is left out of it by about 6 meV, on average.", "The bands have a gap of 1.33 eV.", "The sums count the calculated bands' states within 1.2 eV of the band edges, with BoltzTraP2's limit on the Fermi function's argument (fd._FD_XMAX) set to 60. For the second set, our script finds the mean squared velocity at each energy in bins of 0.005 meV, on up to eight randomly shifted k-meshes.", "BoltzTraP2 interpolated the bands from 431 k-points that symmetry leaves distinct, and misses further points near the edges by about 1 meV. The crystal's lattice planes lie up to 12.8 Å apart, so each k-point near a band edge was put on a line of 12 across the zone, at right angles to those planes. As a check, the sums were repeated with lines of half as many, and with a Fourier series that is smoother from one line to the next, each time with other random shifts. That changes the given tables of Seebeck coefficients and conductivities by 1% or less, with a coefficient's size taken as at least 86 μV/K and at most 500. The values along an axis are null wherever it conducts under 2% as well as the best, since the fit's errors of a few meV can exceed the bands' own dispersion along it.", "The undoped values hang on the gap, and the coefficient above all on the assumption that electrons and holes have the same relaxation time. At 600 and 900 K the two sets disagree even in its sign, so the bands alone don't settle it. At 600 and 900 K they hold only for a perfect crystal, since a real one's defects can outnumber so few carriers. At 300 K so few carriers cross the gap that they aren't given.", "The values without an axis are for grains of all orientations side by side. It can conduct under 5% as well along c as it does at best, so the coefficient there is of little use, and a few carriers of the other sign can set it.", "The highest power factor is sought among the dopings of 10¹⁷ to 10²¹ per cm³ that give the coefficient the carriers' own sign, and leave the Fermi level within 0.5 eV of the gap. At 600 and 900 K it is still rising at one of those limits. At 300, 600 and 900 K its coefficient is under 100 μV/K in size, so the carriers' own conduction of heat would leave a poor thermoelectric.", "The remaining notes are on the crystal's structure and ground state.", "Only estimates put some other structures of this formula higher, so one may still be lower. They rest on stored DFT results in VASP's r²SCAN+rVV10, shifted by a fit to the scale of our DFT code's r²SCAN+rVV10. Only the shift depends on structures that a learned potential relaxed.", "At its size, the gap in r²SCAN+rVV10 is typically 20 to 40% too narrow, by our tests, and can be under half the real one."]}, "run_times": {"this_property": ["Our DFT code, r²SCAN single point, 2 runs (6 atoms): 6 s (98 k-points) and 8 s (432 k-points) on 4 vCPUs (AMD EPYC).", "Our DFT code, r²SCAN single point with band energies, 3 runs (6 atoms, 98 k-points): from 6 s (bands at 11 k-points) to 11 s (bands at 96 k-points) on 4 vCPUs (AMD EPYC), summing to 25 s.", "Our DFT code, r²SCAN+SOC single point with band energies, 4 runs (6 atoms, 98 k-points): from 8 s (bands at 50 k-points) to 28 s (bands at 140 k-points) on 16 vCPUs, summing to 78 s.", "Our DFT code, r²SCAN+SOC single point with band energies, 2 runs (6 atoms, 98 k-points): 12 s (bands at 11 k-points) and 13 s (bands at 14 k-points) on 4 vCPUs (AMD EPYC).", "Gaussian-process model of a hybrid's correction to the bands, 3 runs: 1 to 2 s each on 4 vCPUs (AMD EPYC), summing to 5 s.", "Our DFT code, HSE06+SOC single point with band energies, 2 runs (6 atoms, 72 k-points, light settings): 47 s (bands at 12 k-points) and 58 s (bands at 18 k-points) on 16 vCPUs (AMD EPYC).", "BoltzTraP2, band interpolation and Boltzmann transport, 3 runs (6 atoms, 5 bands): from 12 s (224 irreducible k-points) to 15 s (431 irreducible k-points) on 4 vCPUs (AMD EPYC), summing to 39 s.", "Together these used 56 vCPU-minutes."]}}